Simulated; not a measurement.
{"formula": "ZrNi5", "space_group": "P6/mmm", "property": "optical response and colour of a metal", "method": {"name": "r²SCAN", "program": "our DFT code", "known_error": "In our tests on 21 metals, its reflectance near 633 nm missed the measured one by 4 percentage points in the median, but by 19 to 28 in copper, TiN and AuAl₂, and in an earlier test by 38 in VN."}, "notes": ["The spectrum is that of independent particles, without local fields or spin–orbit coupling. The free electrons' damping isn't calculated, but taken as 0.1 eV. The transitions between bands are smeared by 0.1 eV, and their lifetimes, which would smooth peaks and dips, are left out.", "A reflectance is a flat surface's at normal incidence, and the colour is that of its mirror reflection in daylight. They and ε are means over polarisations. The film is free-standing and has that mean ε, and the sunlight is AM1.5G. The sphere is far smaller than the wavelength, and a value for a range is a mean over photon energy.", "These are the figures of the magnetic order that is given, and can change much with that order. The plasma energy and colour can be far off if the moments are false.", "The lowest plasmon is taken as the first energy at which ε₁ rises through zero with an ε₂ under 2, or under 5 if that zero is sharp. The strongest peak of energy loss can lie far higher. Over 8 eV ε₁ often grazes zero, so the plasmon can be many eV wide, and another zero could have counted. Its energy hasn't been tested against measurement."], "caution": "The crystal's structure or ground state is in some doubt; see the notes after the results.", "values": {"unscreened_plasma_energy_of_free_electrons_eV": 4.2, "least_unscreened_plasma_energy_over_polarisations_eV": 3.92, "polarisation_of_plasmon_and_onset": "along c", "lowest_plasmon_eV": 8.99, "interband_onset_eV": null, "reflectance_percent": {"450 nm": 57, "550 nm": 63, "633 nm": 67, "650 nm": 67}, "permittivity_at_633_nm": {"ε1": -11, "ε2": 25}, "interband_ε2": {"0.5 eV": 98, "0.75 eV": 76, "1 eV": 49, "1.25 eV": 48, "1.5 eV": 35, "2 eV": 23, "3 eV": 15, "5 eV": 8.5}, "plasmonic_quality_−ε1/ε2_at_633_nm": 0.43, "colour_CIELAB": {"L*": 84, "a*": 0, "b*": 5, "C*": 5}, "sunlight_absorbed_by_an_opaque_piece_percent": 32, "daylight_through_a_10_nm_film_percent": 20, "width_of_hyperbolic_range_eV": 0.0, "absorption_of_a_small_sphere_in_water_um2_per_um3": {"400 to 700 nm": 15, "700 to 1350 nm": 3.2}, "mean_interband_ε2_from_800_to_2500_nm": 59}, "structure": {"cell": {"a": 4.704, "c": 3.911}, "sites": [["Zr", "1a", 0, 0, 0], ["Ni", "2c", "1/3", "2/3", 0], ["Ni", "3g", 0.5, 0, 0.5]], "relaxed_in": "r²SCAN", "starting_structure": "a calculated one from the Alexandria database"}, "ground_state": {"method": "r²SCAN", "program": "our DFT code", "energy_above_hull_meV_per_atom": 30, "magnetic_order": "ferromagnetic"}, "repeats": [{"of": "a metal's optical spectrum", "report": ["Where the record gives no value, any figure that this repeat has for it isn't a value either.", "Optical spectrum by independent particles, in VASP with r²SCAN, on the structure that r²SCAN relaxed in our DFT code, without local fields or spin–orbit coupling. It takes from our DFT code what the highest bands add to ε₁. The free electrons' damping isn't calculated, but taken as 0.1 eV. VASP smears the transitions by 0.25 eV, against 0.1 in our DFT code, so more of the lowest ones' absorption can show at 0.5 eV.", "The free electrons' plasma energy is 4.25 eV (3.8 across c and 5.0 along c). The plasmon is given for light polarised along c, where the crystal conducts best. With the other transitions, the lowest plasmon lies at 9.03 eV, where that polarisation's ε₁ rises through zero and ε₂, with the free electrons' part, is 2.0.", "The transitions between bands give a mean ε₂ of 102 at 0.5 eV, 55 at 1 eV, 23 at 2 eV, 15 at 3 eV and 8.3 at 5 eV. For light polarised along c, their ε₂ is already over 1 at 0.3 eV, the lowest energy that is looked at, so no onset is given. A clear window, in which it stays under 1 just above the plasmon, is looked for only where the plasmon lies under 5 eV.", "At 633 nm (1.96 eV) the mean ε is −10 + 24i, so that −ε₁/ε₂ is 0.41, and a flat surface reflects 66%, as a mean over polarisations.", "It reflects 57% at 450 nm, 63% at 550 nm and 67% at 650 nm. In daylight that is a lightness L* of 83, with a* = 1 (red is positive and green negative) and b* = 5 (yellow is positive and blue negative), for a chroma of 5.", "An opaque piece absorbs 32% of sunlight (AM1.5G), and a free film 10 nm thick, with its ε averaged over directions, would pass 20% of daylight.", "A sphere of it in water, far smaller than the wavelength, has a cross-section for absorption, in μm² for each μm³, of 15 from 400 to 700 nm and 3.2 from 700 to 1350 nm, as means over photon energy. It has no strong, clear peak between 0.5 and 5 eV, but rises to 64 by 5 eV. The sphere's plasmon needs ε₁ near −3.5 and a small ε₂.", "From 800 to 2500 nm the transitions between bands give a mean ε₂ of 60. Within that range their ε₂ is 102 at 0.5 eV, 78 at 0.75 eV, 55 at 1 eV, 45 at 1.25 eV and 35 at 1.5 eV.", "Between 0.3 and 8 eV, ε₁ has opposite signs for two polarisations over no range that is 0.05 eV wide, so it isn't hyperbolic.", "These values are from the mean of the spectra on several k-meshes, whose plasma energies are 4.2, 4.2 and 4.3 eV."]}], "notes_on_the_results": {"notes": ["The free electrons' plasma energy is 4.20 eV (3.9 across c and 4.7 along c). The plasmon is given for light polarised along c, where the crystal conducts best. With the transitions between bands, the lowest plasmon lies at 8.99 eV, where that polarisation's ε₁ rises through zero and ε₂, with the free electrons' part, is 1.9.", "For light polarised along c, the ε₂ of the transitions between bands is already over 1 at 0.3 eV, the lowest energy that is looked at, so no onset is given. A clear window, in which it stays under 1 just above the plasmon, is looked for only where the plasmon lies under 5 eV.", "The absorption of a small sphere of it in water has no strong, clear peak between 0.5 and 5 eV, but rises to 63 μm² per μm³ by 5 eV. The sphere's plasmon needs ε₁ near −3.5 and a small ε₂.", "From 0.97 eV to 1.22 eV, ε₁ is negative for one polarisation and positive for another. But to count as hyperbolic it has to be larger in size than ε₂ in both, and no such range is 0.05 eV wide. Within that stretch it comes nearest at 1.08 eV, where ε is 4.6 + 51i across c and −41 + 49i along c.", "The remaining notes are on the crystal's structure and ground state.", "The crystal lies 30 meV per atom above another structure of this formula, one from the Materials Project in space group F-43m.", "DFT often gives a metal weak moments that the real one lacks, so this one's may not be real."]}, "run_times": {"this_property": ["Our DFT code, r²SCAN single point with independent-particle optics (6 atoms, 1,404 k-points, 108 bands, k·p interpolation between the k-points, spin-polarised): 2.2 min on 4 vCPUs (Intel Xeon)."]}}